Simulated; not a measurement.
{"formula": "K3CeBi2S6", "space_group": "C2/m", "property": "relaxed structure and formation energy", "method": {"name": "r²SCAN+rVV10", "program": "dft", "known_error": "On compounds with a large volume per atom in our tests, it missed measured formation enthalpies by 0.06 eV per atom and volumes by 1.7% on average. Its competing phases and elements may have used any of our builds. Put on one zero, their energies agreed within 0.13 meV per atom in nine of ten, but about one magnetic run in fifty ended in another state."}, "notes": ["A learned potential took the relaxation's first steps, and DFT finished it. No distortion of lower symmetry was looked for, except any that an order of spins or orbitals brings, so the crystal may be unstable against one.", "The values with spin–orbit coupling rest on a further run, with no atom moved and the spins started along c. All the others leave it out. In our tests on four compounds of Pb, formation energies lay 0.12 eV per atom below measured enthalpies on average without the coupling, and 0.03 below with it.", "The hull is built from a list of measured and predicted phases of these elements, in the same method. Most of those were relaxed by a learned potential and then loosely by DFT, which in a few left the potential's cell as it was.", "Without spin–orbit coupling, which lowers free atoms of Tl, Pb, Bi and Po, the cohesive energy is too high.", "A label such as K1 counts that element's sites, in the structure's order.", "The formation energy is relative to bcc K, fcc Ce, rhombohedral Bi and orthorhombic S₈.", "Our list of phases has no other structure of this formula, so none was compared.", "r²SCAN leaves the 4f electron of trivalent Ce at the Fermi level, which can make an insulator a metal. A partly filled 4f shell has several states in r²SCAN, and a calculation can end in one that is up to 0.1 eV per atom above the lowest.", "Its two gaps alone don't show whether spin–orbit coupling has inverted the bands.", "With spin–orbit coupling a gap in r²SCAN+rVV10 is usually too narrow, unless the bands are inverted, so it needn't be nearer the real one than the gap without.", "r²SCAN+rVV10 can choose the wrong magnetic order, or give one to a crystal that really has none.", "The moment on Ce is the spin alone, without the orbital moment, which opposes the spin and is usually larger."], "caution": "Some of these results are doubtful; see the notes after them.", "structure": {"cell": {"a": 7.184, "b": 12.442, "c": 7.682, "beta": 108.16}, "sites": [["K", "2a", 0, 0, 0], ["K", "4g", 0, 0.3324, 0], ["Ce", "2d", 0, 0.5, 0.5], ["Bi", "4h", 0, 0.1666, 0.5], ["S", "4i", 0.2352, 0, 0.7128], ["S", "8j", 0.2387, 0.3321, 0.7124]], "relaxed_in": "r²SCAN+rVV10", "before_relaxation": {"source": "a calculated one from the Alexandria database", "space_group": "C2/m", "cell": {"a": 7.257, "b": 12.568, "c": 7.779, "beta": 108.09}, "sites": [["K", "2a", 0, 0, 0], ["K", "4g", 0, 0.331, 0], ["Ce", "2d", 0, 0.5, 0.5], ["Bi", "4h", 0, 0.1664, 0.5], ["S", "4i", 0.2365, 0, 0.7095], ["S", "8j", 0.2361, 0.3334, 0.7087]]}}, "values": {"formation_energy_eV_per_atom": -1.354, "energy_above_hull_meV_per_atom": 0, "cohesive_energy_eV_per_atom": 3.91, "band_gap_eV": 0.95, "gap_is_direct": false, "least_direct_gap_eV": 0.96, "density_g_per_cm3": 4.42, "volume_Å3_per_atom": 27.18, "magnetic_order": "ferromagnetic", "kind_of_order_is_decided_in_this_method": false, "net_moment_μB_per_formula_unit": 1.0, "formation_energy_with_spin_orbit_eV_per_atom": -1.293, "band_gap_with_spin_orbit_eV": 0.33, "dimensions_of_bonding": 3, "is_polar": false, "nearest_neighbours_Å": {"Bi–S": 2.85, "Ce–S": 2.87, "K–S": 3.16}, "neighbours": {"K1": "6 S (2 at 3.17 and 4 at 3.19 Å) [KS₆ octahedron, angles 81 to 99°]", "K2": "6 S (2 at 3.16, 2 at 3.19 and 2 at 3.20 Å) [KS₆ octahedron, angles 81 to 99°]", "Ce": "6 S at 2.87 Å [CeS₆ octahedron, angles 86 to 94°]", "Bi": "6 S at 2.85 Å [BiS₆ octahedron, angles 86 to 93°]", "S1": "2 Bi at 2.85 Å, 1 Ce at 2.87 Å and 3 K (1 at 3.17 and 2 at 3.20 Å)", "S2": "2 Bi at 2.85 Å, 1 Ce at 2.87 Å and 3 K (1 at 3.16 and 2 at 3.19 Å)"}, "lowest_mixture_of_other_formulas": [{"formula": "K4CeBi3S8", "space_group": "R-3m", "share_of_atoms": 0.889, "formation_energy_eV_per_atom": -1.253, "structure_is_from": "Alexandria"}, {"formula": "KCeS2", "space_group": "R-3m", "share_of_atoms": 0.111, "formation_energy_eV_per_atom": -2.144, "structure_is_from": "the Materials Project"}], "energy_above_that_mixture_meV_per_atom": -2}, "notes_on_the_results": {"notes": ["Through its 6 S, Ce shares edges with 6 Bi. Through its 6 S, Bi shares edges with 3 Ce and 3 Bi. That count leaves out K.", "The relaxed crystal is itself among the listed phases, one from Alexandria.", "The magnetic order is undecided, since the lowest states are too close to rank with confidence. The spins lie 7.2 Å or more apart and hardly couple, so they would be paramagnetic at all but the lowest temperatures.", "The band gap runs from the top of the valence bands at the zone-boundary point k = (0, 1, 0) in the majority spin to the bottom of the conduction bands at the zone-boundary point k = (0, 0, 0.5) in the other. The least direct gap within one spin lies at the zone-boundary point k = (0, 0, 0.5). Here k is in the reciprocal axes of the conventional cell.", "Beside the open 4f shell of trivalent Ce, the gap in r²SCAN+rVV10 usually opens at the 4f levels, and one of this size was typically a third of HSE06's in our tests."]}, "run_times": {"relaxation_and_ground_state": ["The learned potential PET-MAD, first guess at the structure, which DFT may not use (12 atoms): 17 s on 4 vCPUs (Intel Xeon).", "r²SCAN+rVV10 single point, 5 runs (12 atoms, spin-polarised): from 60 s (40 k-points, light settings) to 86 s (42 k-points, light settings) on 4 vCPUs (Intel Xeon), summing to 6.4 min.", "r²SCAN+rVV10 single point, 6 runs (spin-polarised): from 33 s (24 atoms, 18 k-points, light settings) to 89 s (12 atoms, 192 k-points) on 16 vCPUs (Intel Xeon), summing to 5.4 min.", "r²SCAN+rVV10 relaxation (12 atoms, 4×4×4 k-mesh, spin-polarised, 6 steps): 2.1 min on 16 vCPUs (Intel Xeon).", "r²SCAN+rVV10 single point (12 atoms, 36 k-points, light settings): 23 s on 4 vCPUs (Intel Xeon).", "r²SCAN+rVV10 single point, 3 runs (24 atoms, spin-polarised): from 18 s (18 k-points, light settings) to 50 s (90 k-points) on 16 vCPUs (Intel Xeon), summing to 89 s.", "r²SCAN+rVV10 single point with band energies, 3 runs (12 atoms, spin-polarised): from 34 s (36 k-points, bands at 11 k-points) to 2.8 min (180 k-points, bands at 135 k-points) on 16 vCPUs (Intel Xeon), summing to 4.9 min.", "r²SCAN+rVV10+SOC single point with band energies, 2 runs (12 atoms, 36 k-points): 3.0 min (bands at 11 k-points) and 9.3 min (with a search for the band edges over many further k-points) on 16 vCPUs (Intel Xeon).", "Together these used 7.5 vCPU-hours."]}}